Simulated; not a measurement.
{"series": "Ni in the voids of amorphous Ti–Si–N with 43 to 50% N", "what_changes": "the share of Si", "about": "These values are gathered from the members' own records, and the series may have further members that aren't given here. A pair of members is compared in the methods that have both. The methods disagree on it if two put it in opposite orders, each by more than any stated margin, and it's otherwise too close to tell if one is within that margin. Signs are counted likewise. A percentage is null where the mean size is within the margin. Agreement between methods doesn't show that they're right.", "quantities": [{"quantity": "the mean solution energy of an extra atom that was put into a void, against its element, in eV", "methods_and_checks": ["Plane-wave PAW DFT, on paths that a learned potential proposed, in cells of 100 to 120 atoms that learned potentials quenched. The other methods are single points on them, and PBEsol's and RPBE's are scaled to their own volumes. This missed its check. It rests on three loose measurements of Cu's activation energy, with a mark of 25% on average. The last probably includes the energy of solution, and our mean top over the element is 58% under it. We found no value that we could use for amorphous Ta–N, Ta–Si–N, Ti–Si–N, W–N or a carbide. In 32 scored cases in metallic glasses the same barrier was on average 53% off, and too low in all. So these single hops' barriers and rates shouldn't be taken for those of long-range diffusion. No solution energy was checked. Sites differ, so in nitrides and carbides a case's mean solution energy has a standard error of about 0.24 eV (34% of its typical size), and its mean barrier one of 0.23 eV (18%). In other hosts those are 0.16 eV (26%) and 0.18 eV (16%)."]}, {"quantity": "the mean barrier of the lowest single hop that was found from where it came to rest, in eV", "methods_and_checks": ["Plane-wave PAW DFT, on paths that a learned potential proposed, in cells of 100 to 120 atoms that learned potentials quenched. The other methods are single points on them, and PBEsol's and RPBE's are scaled to their own volumes. This missed its check. It rests on three loose measurements of Cu's activation energy, with a mark of 25% on average. The last probably includes the energy of solution, and our mean top over the element is 58% under it. We found no value that we could use for amorphous Ta–N, Ta–Si–N, Ti–Si–N, W–N or a carbide. In 32 scored cases in metallic glasses the same barrier was on average 53% off, and too low in all. So these single hops' barriers and rates shouldn't be taken for those of long-range diffusion. No solution energy was checked. Sites differ, so in nitrides and carbides a case's mean solution energy has a standard error of about 0.24 eV (34% of its typical size), and its mean barrier one of 0.23 eV (18%). In other hosts those are 0.16 eV (26%) and 0.18 eV (16%)."], "members": [{"member": "amorphous TiN"}, {"member": "amorphous Ti₄₂Si₈N₅₀"}, {"member": "amorphous Ti₃₅Si₂₂N₄₃"}]}, {"quantity": "the mean energy at that hop's top, against the guest's element, in eV", "methods_and_checks": ["Plane-wave PAW DFT, on paths that a learned potential proposed, in cells of 100 to 120 atoms that learned potentials quenched. The other methods are single points on them, and PBEsol's and RPBE's are scaled to their own volumes. This missed its check. It rests on three loose measurements of Cu's activation energy, with a mark of 25% on average. The last probably includes the energy of solution, and our mean top over the element is 58% under it. We found no value that we could use for amorphous Ta–N, Ta–Si–N, Ti–Si–N, W–N or a carbide. In 32 scored cases in metallic glasses the same barrier was on average 53% off, and too low in all. So these single hops' barriers and rates shouldn't be taken for those of long-range diffusion. No solution energy was checked. Sites differ, so in nitrides and carbides a case's mean solution energy has a standard error of about 0.24 eV (34% of its typical size), and its mean barrier one of 0.23 eV (18%). In other hosts those are 0.16 eV (26%) and 0.18 eV (16%)."], "members": [{"member": "amorphous TiN"}, {"member": "amorphous Ti₄₂Si₈N₅₀"}, {"member": "amorphous Ti₃₅Si₂₂N₄₃"}]}]}